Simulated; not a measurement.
{"formula": "MgNb3O8", "space_group": "Cm", "property": "surface energy and band edges", "of": {"face": "(4 0 -1)", "terminations": ["0.5 O (out of 2 O), with O at 0.92 Å beneath it as cut", "1.5 O (out of 2 O), with Nb at 0.44 Å beneath it as cut"]}, "method": {"name": "r²SCAN on a slab, with HSE06 for the band edges that are marked so", "program": "dft", "known_error": "Magnets with a gap are untested, and on ten faces of other crystals ionisation energies were on average 0.8 eV too low in r²SCAN and 0.4 eV off in HSE06, and up to 1.7 and 1.1 too low."}, "notes": ["The slab was started in the crystal's magnetic order, and no other was tried at the face.", "The band edges given are the crystal's own.", "The surface stress is rough: in our test on one face of a metal, it went from 0.8 to 1.9 N/m with the mesh and the thickness.", "The cut shares one plane's atoms unevenly between the two sides, and a face that ends in a whole plane can have very different values.", "The cut breaks 8.7 Nb–O (1.97 to 2.15 Å) and 3.9 Mg–O (2.05 to 2.20 Å) bonds per nm², for the two new faces together.", "The slab's two sides differ, so its energy and stress are their means, and any pair of numbers is in the order of the terminations.", "The slab's atoms weren't shaken in DFT, so any distortion that orders the orbitals at the face may have been missed. In our tests with a U on six faces whose ions have a choice of orbitals, shaking lowered two surface energies, by 12 and 23%.", "The slab is bare and stoichiometric. A learned potential (PET-OMat) chose its cut and starting positions, from which r²SCAN relaxed it, with its middle held. A reconstruction may have been missed.", "The remaining notes are on the crystal's structure and ground state.", "r²SCAN can choose the wrong magnetic order, or give one to a crystal that really has none."], "caution": "Some of these results are doubtful; see the notes after them.", "structure": {"cell": {"a": 12.598, "b": 3.922, "c": 6.759, "beta": 106.79}, "sites": [["Mg", "2a", 0, 0, 0], ["Nb", "2a", 0.0941, 0, 0.5756], ["Nb", "2a", 0.301, 0, 0.0161], ["Nb", "2a", 0.3999, 0, 0.6035], ["O", "2a", 0.061, 0, 0.3036], ["O", "2a", 0.1474, 0, 0.9294], ["O", "2a", 0.2541, 0, 0.6559], ["O", "2a", 0.3394, 0, 0.3124], ["O", "2a", 0.4478, 0, 0.9309], ["O", "2a", 0.5684, 0, 0.6151], ["O", "2a", 0.8271, 0, 0.0106], ["O", "2a", 0.9385, 0, 0.6456]], "relaxed_in": "r²SCAN", "starting_structure": "a calculated one from the Alexandria database", "slab": {"atoms": 144, "thickness_A": 18.6, "surface_cell": {"a": 7.84, "b": 13.31, "gamma": 81.5}}}, "values": {"mean_surface_energy_J_per_m2": 0.78, "ionisation_energy_eV": [4.33, 3.93], "electron_affinity_eV": [4.17, 3.77], "ionisation_energy_hse06_eV": [4.54, 4.26], "electron_affinity_hse06_eV": [3.83, 3.55], "work_function_eV": [4.29, 3.89], "mean_tensile_surface_stress_averaged_over_directions_N_per_m": 2.1, "outer_atoms_move_out_from_slab_middle_A": [{"O": 0.09}, {"O": {"least": -0.14, "greatest": 0.88}}]}, "ground_state": {"method": "r²SCAN", "program": "dft", "energy_above_hull_meV_per_atom": 56, "magnetic_order": "antiferromagnetic"}, "notes_on_the_results": {"notes": ["The slab has no gap. That may be because its faces have states of their own or charge passes between them, but also because its d or f electrons have filled other orbitals than in the crystal, so all its values are doubtful.", "HSE06 was run on a mesh that is coarse for a slab with no gap, so its band edges are less sure.", "Another cut of this face, which the learned potential puts about as low or lower, wasn't calculated to the end or failed a check.", "The remaining notes are on the crystal's structure and ground state.", "In r²SCAN, a gap as narrow as this crystal's is often half the real one, or less."]}, "run_times": {"this_property": ["The learned potential PET-OMat, first guess at the structure, which DFT may not use (24 atoms): 12 s on 4 vCPUs (AMD EPYC).", "The learned potential PET-OMat, screening and relaxations of candidate slabs, 5 runs: from 8 s (at most 96 atoms) to 11 min (at most 96 atoms, 12 faces) on 16 vCPUs (AMD EPYC), summing to 22 min.", "r²SCAN single point, 20 runs (spin-polarised): from 24 s (24 atoms, 120 k-points) to 17 min (96 atoms, 35 k-points, cell with vacuum) on 16 vCPUs (AMD EPYC), summing to 1.7 h.", "r²SCAN single point, 4 runs (spin-polarised, cell with vacuum): from 7.3 min (144 atoms, 35 k-points) to 35 min (216 atoms, 24 k-points) on 32 vCPUs, summing to 78 min.", "r²SCAN relaxation in a fixed cell, with its SCF unconverged (96 atoms, 6 k-points, spin-polarised, cell with vacuum, 4 steps): 77 min on 16 vCPUs (AMD EPYC).", "r²SCAN relaxation in a fixed cell, unfinished (96 atoms, 6 k-points, spin-polarised, cell with vacuum): 5.0 h on 32 vCPUs (AMD EPYC).", "r²SCAN relaxation in a fixed cell, 10 runs (spin-polarised, cell with vacuum): from 4.5 min (48 atoms, 30 k-points, 5 steps) to 40 min (216 atoms, 4 k-points, 12 steps) on 16 vCPUs (AMD EPYC), summing to 2.1 h.", "r²SCAN relaxation in a fixed cell, 2 runs (spin-polarised, cell with vacuum): 17 min (144 atoms, 15 k-points, 11 steps) and 42 min (216 atoms, 12 k-points, 7 steps) on 32 vCPUs.", "HSE06 single point with band energies, 5 runs (24 atoms, 24 k-points, spin-polarised): from 84 s (bands at 11 k-points) to 2.5 min (bands at 15 k-points) on 16 vCPUs (AMD EPYC), summing to 9.0 min.", "PBEsol+U single point, 2 runs (24 atoms, 12 k-points, spin-polarised): 10 to 14 s each on 4 vCPUs (AMD EPYC).", "PBEsol+U search for the lowest filling of the orbitals (24 atoms, 12 k-points, spin-polarised, light settings): 77 s on 4 vCPUs (AMD EPYC).", "r²SCAN single point with band energies, 3 runs (spin-polarised): from 10 s (24 atoms, 24 k-points, bands at 1 k-point) to 24 min (216 atoms, 10 k-points, bands at 11 k-points, cell with vacuum) on 16 vCPUs (AMD EPYC), summing to 24 min.", "r²SCAN single point with band energies (216 atoms, 24 k-points, bands at 11 k-points, spin-polarised, cell with vacuum): 46 min on 32 vCPUs (Intel Xeon).", "HSE06 single point, 2 runs (spin-polarised, cell with vacuum): 9.4 min (96 atoms, 6 k-points) and 16 min (144 atoms, 3 k-points) on 32 vCPUs.", "HSE06 single point, 2 runs (spin-polarised, cell with vacuum): 9.7 min (48 atoms, 12 k-points) and 21 min (144 atoms, 3 k-points) on 16 vCPUs (AMD EPYC).", "Together these used 376 vCPU-hours.", "These runs were for 5 cuts of its faces together."]}}